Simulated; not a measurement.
{"formula": "VPd6Au", "space_group": "P4/mmm", "property": "relaxed structure and formation energy", "method": {"name": "r²SCAN", "program": "dft", "known_error": "On magnetic metals in our tests, it missed measured formation enthalpies by 0.08 eV per atom and volumes by 2% on average. Its competing phases and elements may have used one too. Put on one zero, their energies agreed within 0.13 meV per atom in nine of ten, but about one magnetic run in fifty ended in another state."}, "notes": ["A learned potential took the relaxation's first steps, and DFT finished it. No distortion of lower symmetry was looked for, except any that an order of spins or orbitals brings, so the crystal may be unstable against one.", "The values with spin–orbit coupling rest on a further run, with no atom moved and the spins started along c. All the others leave it out.", "The hull is built from a list of measured and predicted phases of these elements, in the same method. Most of those were relaxed by a learned potential and then loosely by DFT, which in a few left the potential's cell as it was.", "In our tests the cohesive energies of 22 transition metals missed by 0.4 eV per atom on average, and a compound carries its elements' errors in proportion.", "The states at the Fermi level are averaged over about 0.1 eV.", "A label such as Pd1 counts that element's sites, in the structure's order.", "The formation energy is relative to bcc V, fcc Pd (ferromagnetic in r²SCAN, unlike the real metal; the moments lower that metal by about 10 meV per Pd atom) and fcc Au.", "Our list of phases has no other structure of this formula, so none was compared.", "r²SCAN can give a metal moments that are too large, or that the real one lacks, and can choose the wrong order."], "structure": {"cell": {"a": 3.899, "c": 7.885}, "sites": [["V", "1a", 0, 0, 0], ["Pd", "1c", 0.5, 0.5, 0], ["Pd", "1d", 0.5, 0.5, 0.5], ["Pd", "4i", 0, 0.5, 0.2366], ["Au", "1b", 0, 0, 0.5]], "relaxed_in": "r²SCAN", "before_relaxation": {"source": "a calculated one from the Alexandria database", "space_group": "P4/mmm", "cell": {"a": 3.944, "c": 7.889}, "sites": [["V", "1a", 0, 0, 0], ["Pd", "1c", 0.5, 0.5, 0], ["Pd", "1d", 0.5, 0.5, 0.5], ["Pd", "4i", 0, 0.5, 0.235], ["Au", "1b", 0, 0, 0.5]]}}, "values": {"formation_energy_eV_per_atom": -0.204, "energy_above_hull_meV_per_atom": 0, "cohesive_energy_eV_per_atom": 4.29, "band_gap_eV": 0.0, "states_at_fermi_level_per_eV_per_atom": 0.99, "unenhanced_sommerfeld_coefficient_mJ_per_K2_per_mol_of_atoms": 2.33, "density_g_per_cm3": 12.28, "volume_Å3_per_atom": 14.98, "magnetic_order": "antiferromagnetic", "kind_of_order_is_decided_in_this_method": true, "net_moment_μB_per_formula_unit": 0.0, "formation_energy_with_spin_orbit_eV_per_atom": -0.205, "band_gap_with_spin_orbit_eV": 0.0, "states_at_fermi_level_with_spin_orbit_per_eV_per_atom": 0.99, "dimensions_of_bonding": 3, "is_polar": false, "nearest_neighbours_Å": {"Pd–Pd": 2.7, "V–Pd": 2.7, "Pd–Au": 2.76}, "neighbours": {"V": "12 Pd (8 at 2.70 and 4 at 2.76 Å) [cuboctahedron]", "Pd1": "8 Pd at 2.70 Å and 4 V at 2.76 Å [cuboctahedron]", "Pd2": "4 Au at 2.76 Å and 8 Pd at 2.85 Å [cuboctahedron]", "Pd3": "2 V at 2.70 Å, 8 Pd (2 at 2.70, 4 at 2.76 and 2 at 2.85 Å) and 2 Au at 2.85 Å [cuboctahedron]", "Au": "12 Pd (4 at 2.76 and 8 at 2.85 Å) [cuboctahedron]"}, "shortest_distances_of_other_pairs_Å": {"V–V": 3.9, "Au–Au": 3.9, "V–Au": 3.94}, "lowest_mixture_of_other_formulas": [{"formula": "VPd5", "space_group": "Cmmm", "share_of_atoms": 0.75, "formation_energy_eV_per_atom": -0.224, "structure_is_from": "Alexandria"}, {"formula": "PdAu", "space_group": "I4_1/amd", "share_of_atoms": 0.25, "formation_energy_eV_per_atom": -0.111, "structure_is_from": "our own calculations"}], "energy_above_that_mixture_meV_per_atom": -8}, "notes_on_the_results": {"notes": ["The relaxed crystal is itself among the listed phases, one from Alexandria."]}, "run_times": {"relaxation_and_ground_state": ["The learned potential PET-OMat, first guess at the structure, which DFT may not use (8 atoms): 8 s on 4 vCPUs (Intel Xeon).", "r²SCAN single point, 10 runs: from 12 s (8 atoms, 384 k-points, light settings) to 56 s (8 atoms, 810 k-points, spin-polarised) on 4 vCPUs (AMD EPYC), summing to 4.8 min.", "r²SCAN single point, 3 runs (16 atoms, spin-polarised): from 17 s (192 k-points, light settings) to 26 s (392 k-points) on 16 vCPUs (AMD EPYC), summing to 64 s.", "r²SCAN relaxation, 3 runs (spin-polarised): from 10 s (8 atoms, 294 k-points, 4 steps) to 26 s (16 atoms, 147 k-points, 5 steps) on 16 vCPUs (AMD EPYC), summing to 54 s.", "r²SCAN single point with band energies (16 atoms, 392 k-points, bands at 99 k-points, spin-polarised): 38 s on 16 vCPUs (AMD EPYC).", "r²SCAN single point with density of states (16 atoms, 72 k-points, 576-point k-mesh for the density of states, spin-polarised): 18 s on 16 vCPUs (AMD EPYC).", "r²SCAN+SOC single point with density of states (16 atoms, 72 k-points, 576-point k-mesh for the density of states): 5.1 min on 16 vCPUs (AMD EPYC).", "Together these used 2.5 vCPU-hours."]}}